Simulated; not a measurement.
{"formula": "NaMnBO3", "space_group": "C2/c", "property": "magnetocrystalline anisotropy and orbital moments", "method": {"name": "r²SCAN with spin–orbit coupling, in the projected form, by second variation, without the spins' canting", "program": "dft", "known_error": "On insulators with first-row d³ or high-spin d⁵ ions in our tests, it missed the measured anisotropy by up to 0.35 meV per magnetic atom. On eight of those in the DFT code, second variation missed by up to 0.13 meV, which was half of that crystal's measured value, and gave the wrong sign for one with a tiny anisotropy. r²SCAN has no unique form for spins that can tilt. On 60 random magnets with small cells, in the DFT code but with older PAW data and coarser k-meshes, the spin–orbit part in its multicollinear form, which we trust less, differed from the projected form's by a median of 21%, and had the other sign for 6."}, "notes": ["Spin–orbit coupling is added to the collinear state by second variation. In r²SCAN the spin moments within atomic spheres are Mn ±4.20 μB. This calculation leaves out the U, so its moments and gap differ from the ground state's. Without spin–orbit coupling, and on a rough k-mesh, the gap is about 2.8 eV.", "The anisotropy is for 0 K, and includes the dipolar energy.", "The remaining notes are on the crystal's structure and ground state.", "In our tests on oxides of divalent Mn or Ni, the gap in r²SCAN with a U was mostly too narrow, by up to 1.8 eV.", "r²SCAN+U can choose the wrong magnetic order, or give one to a crystal that really has none."], "caution": "Some of these results are doubtful; see the notes after them.", "structure": {"cell": {"a": 5.081, "b": 8.997, "c": 5.775, "beta": 101.53}, "sites": [["Na", "4e", 0, 0.3351, 0.25], ["Mn", "4a", 0, 0, 0], ["B", "4e", 0, 0.6694, 0.25], ["O", "4e", 0, 0.8228, 0.25], ["O", "8f", 0.214, 0.406, 0.6933]], "relaxed_in": "r²SCAN+U (U = 1.7 eV on Mn)", "starting_structure": "a calculated one from the Materials Project"}, "values": {"anisotropy_constant_MJ_per_m3": 0.013, "anisotropy_energy_meV_per_magnetic_atom": 0.0053, "easy_axis": "[1 0 0.15]", "hard_axis": "[0.04 0 1]", "direction_is_clear_of_the_known_error": false}, "ground_state": {"method": "r²SCAN+U", "program": "dft", "energy_above_hull_meV_per_atom": 16, "magnetic_order": "antiferromagnetic"}, "notes_on_the_results": {"notes": ["In the calculated order, spins are opposed in all of the Mn–Mn pairs at 2.89 Å. The real crystal's pattern can be another.", "The easiest direction comes out as [1 0 0.15]. Spins along b cost 0.0053 meV per magnetic atom more, and along [0.04 0 1], the hardest, 0.1248. The barrier between the first two is K = 0.0132 MJ/m³. K is less than semilocal functionals usually miss by in an insulator, so which direction is easier isn't settled.", "In meV per magnetic atom, the energy along b less that along [1 0 0.15] is made of −0.0016 from spin–orbit coupling in second variation and +0.0069 from the dipolar fields between the atoms (without a sample's shape). Half the change in each element's spin–orbit energy is Na +0.0001, Mn −0.0031, B +0.0000, O +0.0012. That splits what two elements cause together equally between them, and would add up to the first part if second order were exact.", "Orbital moments projected on orthogonalised (Löwdin) atomic orbitals are all under 0.002 μB.", "The dipolar part is summed over the spin density of the run without spin–orbit coupling. It leaves out each atom's field on itself, taking an atom to be all the points that lie nearest to it. With touching spheres as the atoms, it would be +0.0088 meV per magnetic atom, in place of +0.0069.", "In its projected form, r²SCAN sees the spin density only along the direction that is being tested, so a tilt of the spins away from that direction has no exchange field. Symmetry lets the spins cant when they lie along some of these directions. The projected form leaves out the energy of that canting, which can exceed the whole anisotropy, and reverse its sign. Second variation in the multicollinear form, which includes canting but can also give an ion a false anisotropy, above all one of spin ½, would make the whole energy along b less that along [1 0 0.15] +0.0006 meV per magnetic atom, in place of +0.0053.", "The finest k-mesh has 320 points, with a smearing of 0.05 eV. The directions are compared by their free energies at that smearing. The PAW data and the cutoff, of 594 eV, are the defaults of the DFT code."]}, "run_times": {"this_property": ["r²SCAN single point (24 atoms, 40 k-points, spin-polarised): 26 s on 4 vCPUs (Intel Xeon).", "NumPy and SciPy, dipolar sum over the spin density: 22 s on 4 vCPUs (Intel Xeon).", "r²SCAN single point with force-theorem magnetic anisotropy, continued from the converged state, 3 runs (24 atoms, 40 k-points, spin-polarised): from 1.9 min to 8.5 min (320-point k-mesh for the non-self-consistent bands) on 4 vCPUs (Intel Xeon), summing to 16 min.", "Together these used 69 vCPU-minutes."]}}